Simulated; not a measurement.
{"subject": "A step of wet etching: the Ge–Si bond of Ge(SiH₃)(OH)₂–SiH₃, attacked in water by ClO⁻, as an oxidant, with 3 further water molecules", "context": "The cluster is a free molecule that stands for one site of SiGe, with no lattice to hold it. The etchant is met in alkaline hypochlorite. Clusters and etchants are crossed systematically, so this needn't be a workable etch, and one step's rate isn't a film's etch rate.", "cluster_smiles": "[OH][Ge:1]([OH])([SiH3])[SiH3:2]", "etchant_smiles": "[O-:3][Cl:4]", "numbered_atoms": "1 is the centre, 2 leaves it, and 3 or an atom like it attacks, and parts from 4. Protons on N, O, S and halogens are free to move, so the names are of the starting forms.", "total_charge": -1, "method": {"search": "A learned potential (OrbMol-v2), with a correction for the solvent that we fitted to DFT, searched at random for the complexes, intermediates and saddles, with protons passing directly or by way of the other molecules. It kept only paths on which the named etchant breaks the named bond, though a water may bind the centre too, and which leave the cluster's other bonds whole. So an attack by another of the molecules, on another bond or on a capping group may be faster. Most of that search ran on a quicker network that we taught to copy the potential, which then refined the lowest. All structures are closed shells, so no path by way of radicals, or of the solid's own electrons and holes, was searched.", "structures_and_vibrations": "B3LYP-D4 in PySCF, in a C-PCM continuum of water with SMD's radii (but at least 2 Å for metals), then converged the lowest candidates, followed each saddle downhill to both its ends by relaxations in short steps, and gave the vibrations, by differences of its forces. Its basis is def2-SVP on H to F, and def2-TZVP on heavier atoms without the main groups' f functions, with diffuse functions on N, chalcogens and halogens. Every structure, vibration and energy here is from DFT or beyond. ", "energies": "Final energies are single points by PySCF, in the def2-TZVPD basis with density fitting, in SMD's continuum of water at 25 °C, with SMD18's radii for Br and I and at least 2 Å for each metal. Elements past Kr have def2's scalar-relativistic core potentials, and there is no other relativity, no spin–orbit coupling and no counterpoise correction. The second continuum is C-PCM, with 1.2 times the van der Waals radii (1.32 Å for H, and at least 2.4 Å for metals) and no surface tensions. The values in a vacuum are on the same structures. There most ions with two or more negative charges don't bind their last electrons, which only the basis holds in. CCSD(T) is a composite estimate of its basis limit in a vacuum, with ωB97M-V's solvation energy added: Hartree–Fock in quadruple zeta, MP2's correlation extrapolated from triple and quadruple zeta (both by PySCF), and Psi4's DLPNO-CCSD(T) less its local MP2 in triple zeta, with its normal cut-offs, but for a tight one on pairs and looser ones on triples. The bases are jun-cc-pV(n+d)Z for H, B to F and Al to Cl, cc-pwCVnZ for the d block, and aug-cc-pwCVnZ less its highest diffuse shell for the heavier p block, with core potentials from Cu on. The d block's outer cores and the heavier p block's d shells are correlated, and other cores are frozen. On 14 small reactions of ours, the local approximation was 0.014 eV (0.6% of their mean size) from canonical CCSD(T) on average, and at most 0.04 eV (3%), and bound every complex a little too weakly.", "charges_and_bond_orders": "Charges, Wiberg's bond orders (both in intrinsic atomic orbitals) and frontier levels are ωB97M-V's in SMD. Atoms are numbered by their lines in that point's own structure, and angles are in degrees.", "free_energies": "A free energy adds to each method's energy the zero-point and thermal terms of a rigid rotor and harmonic oscillator, with Grimme's free-rotor entropy for soft modes, at 1 mol/L. Each state is the lowest arrangement that was found for it, with no symmetry number or entropy of conformers, so values are for one bond. Changes of conformer and of hydrogen bonds, the moves of protons away from an intermediate's centre or within the reactants' and products' complexes, and a metal's uptake of water are all taken to be fast.", "barriers_and_rates": "The barrier is the largest rise in free energy along the path, from the separate reactants, their complex, or any intermediate that is reached before that rise's top. B3LYP-D4, with estimated thermal terms, judges which minima off the path are so reached. But where such a minimum seemed deep enough to raise the barrier, and its way in lay within about 30 kJ/mol of that top, ωB97M-V at 25 °C settles it for all methods. Every method's barrier is along the path that is lowest by ωB97M-V, which needn't be its own lowest. Rates are Eyring's, with no tunnelling or recrossing. The continuum is that of pure water at 25 °C at every temperature, which is a rough stand-in for a hot or concentrated bath, and its own entropy is counted in the energy. Bringing molecules together costs a gas's entropy here, so a barrier from the separate reactants probably grows too fast with temperature, by roughly 15 kJ/mol in 100 K, and these rates give no reliable activation energy."}, "known_errors": "These calculations missed their check against measurements, in every method. On 31 measured rates of molecules in water, ωB97M-V's barriers are 13 kJ/mol (17%) off on average, which is over a hundredfold in rate. It orders 49 of 53 clearly different pairs of molecules' rates rightly, but its differences are about as far off as the measured ones are large. Against 19 etch rates of Si, Ge and their compounds, each taken as one site's barrier, it's 27 kJ/mol (30%) off, and orders only 16 of 21 clear pairs rightly, so it doesn't predict selectivities. Its 22 activation energies are 30 kJ/mol (51%) too low on average. No molecule tested an oxidation, fluoride's attack on Si, or any bond of Si or Ge but Si–O, and nothing tested HfO₂, ZrO₂, a low-k film or any III–V compound but AlN. For bonds of Ge, ωB97M-V rightly makes SiGe slower than Si in TMAH, but with a barrier 40 kJ/mol (46%) too high. That of Ge in H₂O₂ is 57 (83%) too high, which wrongly makes it slower than Si there, though it really etches far faster. The products' complex is the lowest oxidised form that was found, which may lie further steps beyond the last saddle. The search sought only the transfer of the oxidant's O, and not of its Cl, which may be much faster. In our own tests, three new searches in place of the one, with an earlier and less thorough way of following them up, moved 102 barriers by 4 kJ/mol (6%) on average, 13 of them by over 10, and by at most 26. Converging and vibrating the structures again in a triple-zeta basis on every atom moved 21 smaller cases' barriers by 1.2 kJ/mol (1.4%) on average, and by at most 4. The forces leave out the grid's response. Adding it, on a finer grid, moved 34 structures' free energies by 0.3 kJ/mol on average (0.4% of a typical barrier), and by at most 3.", "separate_reactants": {"about": "The zero of every level is the cluster alone at 1 mol/L, and the etchant together with its waters at 1 mol/L, each in the continuum.", "cluster": {"centre": "Ge2", "centre's_charge": 0.85, "centre's_neighbours": [{"atoms": "Ge2–Si5", "group": "SiH₃, which leaves", "length_ang": 2.409, "bond_order": 0.93, "charge": 0.41}, {"atoms": "Ge2–O1", "group": "OH", "length_ang": 1.83, "bond_order": 0.74, "charge": -0.89, "hydrogen_bonds_accepted": 0, "angle_from_the_leaving_atom": 109}, {"atoms": "Ge2–O3", "group": "OH", "length_ang": 1.83, "bond_order": 0.74, "charge": -0.89, "hydrogen_bonds_accepted": 0, "angle_from_the_leaving_atom": 110}, {"atoms": "Ge2–Si4", "group": "SiH₃", "length_ang": 2.398, "bond_order": 0.96, "charge": 0.44, "angle_from_the_leaving_atom": 123}], "highest_filled_eV": -9.511, "lowest_empty_eV": 0.824}, "etchant_with_its_waters": {"molecules": "OCl⁻ + 3 H₂O", "highest_filled_eV": -9.177, "imaginary_modes_counted_as_real_per_cm": ["35i"]}}, "mechanism": "oxidation in several steps", "lowest_path_found": [{"point": "the reactants' complex", "molecules": "GeSi₂H₈O₂ + OCl⁻ + 3 H₂O", "free_energy_at_25_C_kJ_per_mol": {"ωB97M-V": 19.9, "PBE0-D3(BJ)": 15.9, "r²SCAN-D4": 11.6, "LC-ωPBE-D3(BJ)": 22.5, "ωB97M-V in C-PCM": 14.9}, "energy_without_thermal_terms_by_ωB97M-V_kJ_per_mol": -51.9, "centre": "Ge2", "centre's_charge": 0.84, "centre's_neighbours": [{"atoms": "Ge2–Si5", "group": "SiH₃, which leaves", "length_ang": 2.411, "bond_order": 0.93, "charge": 0.38}, {"atoms": "Ge2–O1", "group": "OH", "length_ang": 1.821, "bond_order": 0.77, "charge": -0.91, "hydrogen_bonds_accepted": 0, "angle_from_the_leaving_atom": 109}, {"atoms": "Ge2–O3", "group": "OH", "length_ang": 1.824, "bond_order": 0.74, "charge": -0.88, "hydrogen_bonds_accepted": 1, "angle_from_the_leaving_atom": 108}, {"atoms": "Ge2–Si4", "group": "SiH₃", "length_ang": 2.398, "bond_order": 0.96, "charge": 0.43, "angle_from_the_leaving_atom": 121}], "imaginary_modes_counted_as_real_per_cm": ["8i"]}, {"point": "saddle 1", "what": "Between the two ends of its descents, Si5–O6 forms.", "unstable_mode_per_cm": "45i", "that_mode_mostly_changes": ["Si5–O6"], "free_energy_at_25_C_kJ_per_mol": {"ωB97M-V": 36.1, "PBE0-D3(BJ)": 37.3, "r²SCAN-D4": 32.9, "LC-ωPBE-D3(BJ)": 43.6, "ωB97M-V in C-PCM": 28.8}, "energy_without_thermal_terms_by_ωB97M-V_kJ_per_mol": -43.3, "centre": "Ge2", "centre's_charge": 0.83, "centre's_neighbours": [{"atoms": "Ge2–Si5", "group": "SiH₃(O), which leaves", "length_ang": 2.399, "bond_order": 0.91, "charge": 0.46}, {"atoms": "Ge2–O1", "group": "OH", "length_ang": 1.853, "bond_order": 0.68, "charge": -0.87, "hydrogen_bonds_accepted": 1, "angle_from_the_leaving_atom": 108}, {"atoms": "Ge2–O3", "group": "OH", "length_ang": 1.827, "bond_order": 0.76, "charge": -0.91, "hydrogen_bonds_accepted": 0, "angle_from_the_leaving_atom": 113}, {"atoms": "Ge2–Si4", "group": "SiH₃", "length_ang": 2.406, "bond_order": 0.95, "charge": 0.41, "angle_from_the_leaving_atom": 125}], "other_changing_bonds": [{"atoms": "Si5–O6", "length_ang": 2.297, "bond_order": 0.17}], "other_imaginary_modes_counted_as_real_per_cm": ["16i"]}, {"point": "intermediate 1", "what": "an intermediate with the bond whole", "molecules": "GeSi₂H₈O₃Cl⁻ + 3 H₂O", "free_energy_at_25_C_kJ_per_mol": {"ωB97M-V": 33.4, "PBE0-D3(BJ)": 32.1, "r²SCAN-D4": 23.2, "LC-ωPBE-D3(BJ)": 45.3, "ωB97M-V in C-PCM": 26.0}, "energy_without_thermal_terms_by_ωB97M-V_kJ_per_mol": -47.6, "centre": "Ge2", "centre's_charge": 0.81, "centre's_neighbours": [{"atoms": "Ge2–Si5", "group": "SiH₃(O), which leaves", "length_ang": 2.447, "bond_order": 0.85, "charge": 0.51}, {"atoms": "Ge2–O1", "group": "OH", "length_ang": 1.836, "bond_order": 0.74, "charge": -0.91, "hydrogen_bonds_accepted": 0, "angle_from_the_leaving_atom": 115}, {"atoms": "Ge2–O3", "group": "OH", "length_ang": 1.832, "bond_order": 0.75, "charge": -0.92, "hydrogen_bonds_accepted": 0, "angle_from_the_leaving_atom": 116}, {"atoms": "Ge2–Si4", "group": "SiH₃", "length_ang": 2.406, "bond_order": 0.95, "charge": 0.4, "angle_from_the_leaving_atom": 114}]}, {"point": "saddle 2", "what": "Between the two ends of its descents, Ge2–O6 forms, Ge2–Si5 breaks and O6–Cl7 breaks.", "unstable_mode_per_cm": "240i", "that_mode_mostly_changes": ["O6–Cl7", "Ge2–O6", "Si5–O6"], "free_energy_at_25_C_kJ_per_mol": {"ωB97M-V": 41.7, "PBE0-D3(BJ)": 32.5, "r²SCAN-D4": 12.2, "LC-ωPBE-D3(BJ)": 63.2, "ωB97M-V in C-PCM": 33.5}, "energy_without_thermal_terms_by_ωB97M-V_kJ_per_mol": -32.5, "centre": "Ge2", "centre's_charge": 0.8, "centre's_neighbours": [{"atoms": "Ge2–Si5", "group": "SiH₃(O), which leaves", "length_ang": 2.518, "bond_order": 0.72, "charge": 0.62}, {"atoms": "Ge2–O1", "group": "OH", "length_ang": 1.859, "bond_order": 0.67, "charge": -0.87, "hydrogen_bonds_accepted": 1, "angle_from_the_leaving_atom": 110}, {"atoms": "Ge2–O3", "group": "OH", "length_ang": 1.827, "bond_order": 0.75, "charge": -0.91, "hydrogen_bonds_accepted": 0, "angle_from_the_leaving_atom": 111}, {"atoms": "Ge2–Si4", "group": "SiH₃", "length_ang": 2.41, "bond_order": 0.94, "charge": 0.4, "angle_from_the_leaving_atom": 124}, {"atoms": "Ge2–O6", "group": "O(Cl)(Si)", "length_ang": 2.648, "bond_order": 0.12, "charge": -0.72, "hydrogen_bonds_accepted": 1, "angle_from_the_leaving_atom": 42}], "other_changing_bonds": [{"atoms": "Si5–O6", "length_ang": 1.837, "bond_order": 0.41}, {"atoms": "O6–Cl7", "length_ang": 1.817, "bond_order": 0.87}]}, {"point": "the products' complex", "molecules": "GeSi₂H₈O₃ + Cl⁻ + 3 H₂O", "free_energy_at_25_C_kJ_per_mol": {"ωB97M-V": -420.9, "PBE0-D3(BJ)": -404.3, "r²SCAN-D4": -417.0, "LC-ωPBE-D3(BJ)": -412.5, "ωB97M-V in C-PCM": -434.1}, "energy_without_thermal_terms_by_ωB97M-V_kJ_per_mol": -503.6, "centre": "Ge2", "centre's_charge": 1.3, "centre's_neighbours": [{"atoms": "Ge2–Si5", "group": "SiH₃(O), which leaves", "length_ang": 3.206, "bond_order": 0, "charge": 1.02}, {"atoms": "Ge2–O1", "group": "OH", "length_ang": 1.783, "bond_order": 0.81, "charge": -0.9, "hydrogen_bonds_accepted": 0}, {"atoms": "Ge2–O3", "group": "OH", "length_ang": 1.79, "bond_order": 0.79, "charge": -0.89, "hydrogen_bonds_accepted": 0}, {"atoms": "Ge2–Si4", "group": "SiH₃", "length_ang": 2.391, "bond_order": 0.93, "charge": 0.43}, {"atoms": "Ge2–O6", "group": "O(Si)", "length_ang": 1.821, "bond_order": 0.67, "charge": -0.97, "hydrogen_bonds_accepted": 1}]}], "barrier": {"at_25_C_kJ_per_mol": {"ωB97M-V": 41.7, "PBE0-D3(BJ)": 37.3, "r²SCAN-D4": 32.9, "LC-ωPBE-D3(BJ)": 63.2, "ωB97M-V in C-PCM": 33.5}, "range_over_the_methods_kJ_per_mol": 30.3, "that_range_as_percent_of_ωB97M-V's_barrier": 73, "by_ωB97M-V_it_runs": "from the separate reactants to saddle 2", "its_parts_by_ωB97M-V_kJ_per_mol": {"energy_in_a_vacuum": -120.8, "the_continuum": 88.3, "zero_point_energy": 13.3, "thermal_enthalpy": -4.3, "minus_T_times_entropy": 65.3}, "the_same_rise_by_the_structures'_B3LYP-D4_kJ_per_mol": 36.5}, "rates": [{"celsius": 25, "barrier_by_ωB97M-V_kJ_per_mol": 41.7, "log10_of_the_rate_per_second_with_1_mol_per_L_of_etchant": {"ωB97M-V": 5.5, "PBE0-D3(BJ)": 6.3, "r²SCAN-D4": 7.0, "LC-ωPBE-D3(BJ)": 1.7, "ωB97M-V in C-PCM": 6.9}, "log10_of_the_dilute_rate_constant_from_the_separate_reactants_by_ωB97M-V_L_per_mol_s": 5.5}, {"celsius": 80, "barrier_by_ωB97M-V_kJ_per_mol": 53.3, "log10_of_the_rate_per_second_with_1_mol_per_L_of_etchant": {"ωB97M-V": 5.0, "PBE0-D3(BJ)": 5.6, "r²SCAN-D4": 6.2, "LC-ωPBE-D3(BJ)": 1.8, "ωB97M-V in C-PCM": 6.2}}], "another_path": {"mechanism": "oxidation in one step", "points": ["the reactants' complex", {"point": "saddle 3", "what": "Between the two ends of its descents, Ge2–O6 forms, Si5–O6 forms, Ge2–Si5 breaks and O6–Cl7 breaks.", "unstable_mode_per_cm": "280i", "that_mode_mostly_changes": ["O6–Cl7", "Ge2–O6", "Si5–O6"], "free_energy_at_25_C_kJ_per_mol": {"ωB97M-V": 47.4, "PBE0-D3(BJ)": 43.2, "r²SCAN-D4": 20.7, "LC-ωPBE-D3(BJ)": 69.2, "ωB97M-V in C-PCM": 45.0}, "energy_without_thermal_terms_by_ωB97M-V_kJ_per_mol": -17.7, "centre": "Ge2", "centre's_charge": 0.79, "centre's_neighbours": [{"atoms": "Ge2–Si5", "group": "SiH₃(O), which leaves", "length_ang": 2.525, "bond_order": 0.72, "charge": 0.62}, {"atoms": "Ge2–O1", "group": "OH", "length_ang": 1.855, "bond_order": 0.69, "charge": -0.85, "hydrogen_bonds_accepted": 1, "angle_from_the_leaving_atom": 101}, {"atoms": "Ge2–O3", "group": "OH", "length_ang": 1.841, "bond_order": 0.72, "charge": -0.91, "hydrogen_bonds_accepted": 0, "angle_from_the_leaving_atom": 109}, {"atoms": "Ge2–Si4", "group": "SiH₃", "length_ang": 2.422, "bond_order": 0.92, "charge": 0.37, "angle_from_the_leaving_atom": 132}, {"atoms": "Ge2–O6", "group": "O(Cl)(Si)", "length_ang": 2.697, "bond_order": 0.12, "charge": -0.7, "hydrogen_bonds_accepted": 2, "angle_from_the_leaving_atom": 41}], "other_changing_bonds": [{"atoms": "Si5–O6", "length_ang": 1.849, "bond_order": 0.4}, {"atoms": "O6–Cl7", "length_ang": 1.829, "bond_order": 0.86}]}, "the products' complex"], "barrier_at_25_C_kJ_per_mol": {"ωB97M-V": 47.4, "PBE0-D3(BJ)": 43.2, "r²SCAN-D4": 20.7, "LC-ωPBE-D3(BJ)": 69.2, "ωB97M-V in C-PCM": 45.0}}, "net_reaction": {"about": "That bond's reaction with the neutral reagent, between separate molecules in the continuum with no explicit water, each at 1 mol/L but for water, which is pure. The path's own products may differ from these, as by taking up water. Against eight measured equilibria, ωB97M-V's net reactions are 28 kJ/mol (109%) too favourable for the four in which HF replaces a borate's OH, and 6 (47%) off on average for the rest.", "smiles": "OCl + [OH][Ge]([OH])([SiH3])[SiH3] >> Cl + [OH][Ge]([OH])([SiH3])[O][SiH3]", "free_energy_at_25_C_kJ_per_mol": {"ωB97M-V": -371.7, "PBE0-D3(BJ)": -351.3, "r²SCAN-D4": -367.1, "LC-ωPBE-D3(BJ)": -368.9, "CCSD(T)": -374.7, "ωB97M-V in C-PCM": -375.1}, "energy_without_thermal_terms_by_ωB97M-V_kJ_per_mol": -377.4}, "other_saddles_or_held_points": {"about": "These are the structures' own B3LYP-D4 energies, with no thermal terms, above the reactants' complex. None is on the paths above.", "list": [{"between": ["the reactants' complex", "an adduct"], "is_a_saddle": true, "energy_kJ_per_mol": 19.1, "changing_bonds_ang": ["Ge–O 2.75"]}, {"between": ["the products' complex", "an adduct"], "is_a_saddle": true, "energy_kJ_per_mol": 47.2, "changing_bonds_ang": ["Ge–Si 2.48", "Ge–O 2.02", "Si–O 2.28", "O–Cl 1.85"]}]}, "starts_in_the_search": 8913, "series": ["Ge–SiH₃, with OH or SiH₃ on the centre, in which what changes is the number of SiH₃ groups on the centre", "Ge(SiH₃)–SiH₃, with H or OH on the centre, in which what changes is the number of OH groups on the centre", "Ge(SiH₃)–SiH₃, with OH or F on the centre, in which what changes is the number of F groups on the centre", "M(OH)₂ with two M′H₃ groups, one of which leaves, in which what changes is the elements M and M′", "Ge(SiH₃)(OH)₂–SiH₃ with each etchant"], "structures_ang": {"the separate cluster": ["O -0.869 -1.745 0.795", "Ge -0.064 -0.153 0.389", "O 0.074 0.758 1.970", "Si 2.197 -0.765 -0.128", "Si -1.464 1.079 -1.136", "H -1.830 -1.659 0.901", "H -0.764 1.171 2.234", "H 2.761 -1.532 1.010", "H 2.994 0.466 -0.354", "H 2.204 -1.599 -1.355", "H -0.835 2.392 -1.423", "H -1.609 0.303 -2.392", "H -2.795 1.282 -0.510"], "the reactants' complex": ["O 0.761 -1.920 1.687", "Ge 1.255 -0.564 0.576", "O 0.269 0.886 1.078", "Si 3.518 -0.023 1.155", "Si 0.656 -1.143 -1.686", "O -2.251 0.302 0.514", "Cl -3.292 0.986 1.673", "O -1.902 -2.263 1.058", "O -2.270 1.738 -1.720", "O 0.257 2.766 -1.022", "H -0.181 -2.158 1.501", "H -0.706 0.704 0.906", "H 4.405 -1.167 0.827", "H 3.943 1.170 0.381", "H 3.596 0.270 2.609", "H -0.818 -1.093 -1.845", "H 1.139 -2.516 -1.985", "H 1.288 -0.189 -2.631", "H -2.080 -1.302 0.827", "H -2.032 -2.749 0.230", "H -2.976 2.397 -1.653", "H -2.329 1.200 -0.876", "H -0.625 2.492 -1.360", "H 0.378 2.177 -0.244"], "saddle 1": ["O 1.423 -0.602 -0.068", "Ge -0.325 -0.497 -0.675", "O -0.810 -2.252 -0.524", "Si -0.162 -0.182 -3.055", "Si -1.538 0.933 0.822", "O -0.217 2.461 -0.270", "Cl -0.837 3.106 -1.715", "O 1.358 -1.345 2.526", "O 2.365 1.987 -0.407", "O -1.019 -2.694 2.250", "H 1.874 0.270 -0.177", "H -0.943 -2.488 0.423", "H 0.882 0.824 -3.368", "H -1.456 0.236 -3.649", "H 0.238 -1.482 -3.660", "H -2.613 1.771 0.237", "H -2.356 -0.090 1.593", "H -0.716 1.512 1.915", "H 1.439 -1.026 1.586", "H 1.257 -0.540 3.056", "H 2.665 2.113 -1.319", "H 1.392 2.245 -0.410", "H -0.179 -2.201 2.430", "H -1.722 -2.058 2.460"], "intermediate 1": ["O -0.371 1.391 1.360", "Ge -1.333 0.131 0.434", "O -0.888 -1.476 1.192", "Si -3.572 0.490 1.238", "Si -1.124 0.251 -2.001", "O 0.811 -0.142 -1.658", "Cl 1.797 -0.256 -3.070", "O 3.348 -0.769 1.474", "O 1.490 -2.253 -0.033", "O 2.157 1.320 0.145", "H 0.538 1.479 0.998", "H -0.049 -1.829 0.811", "H -4.059 1.832 0.824", "H -4.489 -0.537 0.678", "H -3.618 0.406 2.722", "H -0.683 1.508 -2.669", "H -2.639 0.544 -2.073", "H -1.158 -0.984 -2.834", "H 3.003 0.057 1.058", "H 3.088 -0.706 2.406", "H 2.175 -1.838 0.538", "H 1.277 -1.548 -0.690", "H 1.707 0.838 -0.601", "H 2.590 2.091 -0.250"], "saddle 2": ["O 1.030 -1.016 -0.790", "Ge 0.230 -0.514 0.811", "O -0.747 -2.020 1.149", "Si 1.961 -0.586 2.486", "Si -1.287 1.462 0.449", "O 0.424 2.116 0.574", "Cl 0.664 3.918 0.560", "O -2.860 -1.962 -0.756", "O -0.848 -1.716 -2.611", "O 2.076 1.465 -1.585", "H 1.502 -0.241 -1.173", "H -1.523 -2.079 0.548", "H 1.442 -0.071 3.781", "H 3.080 0.288 2.045", "H 2.481 -1.964 2.694", "H -2.471 0.472 0.411", "H -1.550 2.069 -0.891", "H -1.809 2.285 1.582", "H -0.130 -1.443 -1.977", "H -3.038 -1.047 -0.473", "H -2.201 -1.863 -1.487", "H -0.963 -0.957 -3.202", "H 1.541 1.798 -0.827", "H 2.997 1.605 -1.320"], "the products' complex": ["O 1.642 -1.074 -0.441", "Ge -0.120 -1.211 -0.207", "O -1.001 -0.244 -1.429", "Si -0.805 -3.502 -0.259", "Si -1.398 -0.744 2.695", "O -0.451 -0.396 1.387", "Cl -1.325 2.878 -1.227", "O 1.340 2.456 -2.825", "O 0.535 2.245 1.238", "O 2.551 1.473 -0.509", "H 1.980 -0.135 -0.482", "H -1.038 0.731 -1.269", "H -0.400 -4.062 -1.569", "H -0.126 -4.207 0.851", "H -2.276 -3.548 -0.097", "H -2.594 0.134 2.708", "H -1.835 -2.162 2.636", "H -0.608 -0.515 3.929", "H 0.465 2.618 -2.398", "H 1.177 1.730 -3.447", "H -0.069 2.563 0.529", "H 0.232 1.325 1.389", "H 1.922 1.829 0.163", "H 2.202 1.819 -1.364"], "saddle 3": ["O -2.098 1.171 -1.109", "Ge -0.821 -0.078 -0.606", "O -1.745 -1.628 -0.973", "Si 0.878 0.078 -2.326", "Si -0.744 0.269 1.894", "O 0.696 -0.821 1.496", "Cl 1.704 -1.420 2.899", "O -0.151 -3.377 0.607", "O 2.699 0.919 0.498", "O -0.891 3.621 -0.585", "H -2.291 1.133 -2.060", "H -1.323 -2.373 -0.492", "H 0.257 -0.252 -3.638", "H 1.968 -0.896 -2.061", "H 1.443 1.448 -2.402", "H -1.321 -0.702 2.871", "H -2.015 1.098 1.681", "H 0.082 1.333 2.533", "H -0.625 -3.798 1.340", "H 0.205 -2.543 0.985", "H 2.032 0.272 0.811", "H 3.366 0.383 0.045", "H -1.355 2.775 -0.789", "H 0.049 3.386 -0.618"]}, "run_times": ["search by a learned potential (OrbMol-v2) plus a model of solvation (24 atoms): 593 s on 32 vCPUs (Intel Xeon).", "convergence of saddles, with the descents to their ends, by B3LYP-D4 in C-PCM water, in PySCF, 5 runs (24 atoms): 720 to 2,332 s each on 8 vCPUs (AMD EPYC, Intel Xeon).", "relaxation of the lowest candidates by B3LYP-D4 in C-PCM water, in PySCF, 4 runs (24 atoms): 64 to 514 s each on 8 vCPUs (AMD EPYC, Intel Xeon).", "vibrations by B3LYP-D4 in C-PCM water, in PySCF, 9 runs (13 to 24 atoms): 110 to 1,166 s each on 16 vCPUs (AMD EPYC, Intel Xeon).", "def2-TZVPD single points in PySCF, in four functionals in SMD water, and in ωB97M-V also in C-PCM and a vacuum, 13 runs (2 to 24 atoms): 9 to 1,277 s each on 4 vCPUs (AMD EPYC, Intel Xeon).", "search by a learned potential (OrbMol-v2) plus a model of solvation, 3 runs (11 to 14 atoms): 35 to 187 s each on 16 vCPUs (AMD EPYC).", "relaxation of the lowest candidates by B3LYP-D4 in C-PCM water, in PySCF, 5 runs (2 to 14 atoms): 16 to 191 s each on 4 vCPUs (AMD EPYC, Intel Xeon).", "vibrations by B3LYP-D4 in C-PCM water, in PySCF, 3 runs (2 to 11 atoms): 7 to 135 s each on 4 vCPUs (AMD EPYC).", "search by a learned potential (OrbMol-v2) plus a model of solvation, 2 runs (2 to 3 atoms): 9 to 51 s each on 4 vCPUs (AMD EPYC)."]}